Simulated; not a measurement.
{"property": "capture of carriers at a defect's level", "host": "Hf₀.₅Zr₀.₅O₂ in hafnia's polar orthorhombic form, with Hf and Zr in alternate (001) planes", "formula": "HfZrO4", "space_group": "Pc", "defect": "La on a site of Hf next to W on a site of Hf", "symbol": "La_Hf–W_Hf", "level": "(+1/0)", "series": ["Capture at the levels of La_Hf–W_Hf in Hf₀.₅Zr₀.₅O₂ in hafnia's polar orthorhombic form, with Hf and Zr in alternate (001) planes", "Capture at the (+1/0) level of La_Hf in Hf₀.₅Zr₀.₅O₂ in hafnia's polar orthorhombic form, with Hf and Zr in alternate (001) planes, alone and with a neighbouring defect", "Capture at the (+1/0) level of W_Hf in Hf₀.₅Zr₀.₅O₂ in hafnia's polar orthorhombic form, with Hf and Zr in alternate (001) planes, alone and with a neighbouring defect"], "method": "Every value is calculated by DFT, and not measured, in our plane-wave PAW DFT code. Each is under its method's name: the screened hybrid HSE06; DD-r²SCAN, which is r²SCAN with a share of 1/ε∞ = 0.205 of unscreened exact exchange; the middle-range hybrid HISS; or plain r²SCAN, whose gap is too narrow. The cell has 144 sites, on r²SCAN's lattice, with one mean-value k-point and smooth cutoffs centred on 510 eV (HSE06 and HISS) and 540 eV (DD-r²SCAN and r²SCAN). Each charge's start came from a search of many sites, shapes and spins in r²SCAN and HSE06, on an earlier build. HSE06 relaxed those starts. To find two states that a downhill path joins, one charge's structure is then given the other charge and relaxed. Each method relaxed both states at those spins, and followed each along the line through the minima, with closed shells kept unpolarised. Lower electronic states were searched for at both minima's structures, and not at the other points. The points take a looser SCF tolerance than the default, which moved a test's energy by under 0.2 meV. Where the carrier leaves its orbital on the defect, the difference of the two curves is extended as a straight line. Levels have Kumagai and Oba's correction (Phys. Rev. B 89, 195205), and count from that method's own band edges. The ions beyond the cell are added, as a second vibration that a point charge displaces, to the relaxation energies, Huang–Rhys factors, light, barriers and cross-sections. Cross-sections follow Alkauskas, Yan and Van de Walle (Phys. Rev. B 90, 075202), on each method's anharmonic curves. All take HSE06's electron–phonon coupling with the bands within 26 meV of the edge, uncorrected for the cell's charge, and a point charge's Sommerfeld factor at HSE06's harmonic mean mass. That analysis is by our own code. There is no spin–orbit coupling, dispersion term, vibrational entropy or narrowing of the gap by vibrations.", "lab_check": {"result": "This kind missed most of the marks that were set before it was compared with measurements. Only its levels passed. The figures are HSE06's, mostly for Si, Ge and GaN, and no gate oxide or silicon nitride was checked.", "levels": "Passed in HSE06 and DD-r²SCAN, and missed in the other two. 55 of 57 were found, and missed by 0.13 eV on average (10% of the gap), and by up to 0.67. DD-r²SCAN's missed by 0.13, HISS's by 0.18 and r²SCAN's by 0.28. Differences within a host missed by 0.14 eV, which is 90% of their mean size, though those over 0.2 eV had the right sign in 93% of pairs. The only three in oxides (Ga₂O₃ and ZnO) were all about 0.4 eV too shallow (34 to 71% of their depth). HSE06's gaps of GaN and AlN are 8% too narrow, and the other hybrids' 5 to 16% too wide. Oxides' gaps may be further off.", "relaxation_energies": "Missed. 20 were too large by 0.17 eV on average (53% of the measured mean), as an offset and not a factor, and the other hybrids' were larger still. In GaN about 0.07 eV of that comes from how the measured ones are defined. Changes within a host were good to 28%, and those over 0.1 eV had the right sign in 96% of pairs. Ten phonon energies were 37% too low, largely as they leave out the ions beyond the cell.", "light": "Missed. All 16 energies were too low, by 0.45 eV on average (17%; DD-r²SCAN's missed by 12% and HISS's by 11%) and by up to 1.3 in ZnO, though changes over 0.2 eV within a host all had the right sign. Ten widths in GaN were within 11% on average, but their order was unreliable.", "cross_sections": "Missed badly. 30 of 44 got a value. The 16 that release under three times their relaxation energy were off by a median factor of 10, and by up to 10⁵. The other 14 were off by a median factor of about 6,000, and by up to 10¹⁰ or more, nearly all too low, as were all 7 at attractive centres.", "barriers": "Missed. The cross-sections' own had a value for only 11, which missed by 0.02 eV on average, or as much as their size. Of the 16 classical barriers on the curves, 8 were under 0.1 eV, and the rest were 0.12 to 2.3 eV. So a high barrier or a small cross-section here doesn't show that the real capture is slow."}, "known_error": "A random sample, of 69 levels of 25 defects, was repeated in HSE06 in a cell about twice as large, at one k-point. In gaps over 2 eV the levels moved by 0.3% of the gap on average, the relaxation energies by 1.5% of their mean and the barriers by 5% of theirs. In narrower gaps those were 1.3%, 7% and 27%, the last mostly in a few cases. Cross-sections typically moved under twofold, but at worst by over 10⁵ (in Ge). By the later, fuller set of those repeats, about one in nine distances between the minima, and one in seven Huang–Rhys factors, moved by 10% or more. Searching 26 crossings in all coordinates changed their barriers by about 20% of their mean, and lowered 5 by over 0.1 eV. In a small cell, VASP's HSE06 repeated 172 sums of the two relaxation energies to 0.3% of their mean in the wider gaps, and to 0.5% in the narrower. In one more it ended in another electronic state, and was 55% higher. A barrier that rests on an extended curve is rough. Searching 61 defects again, with three times the random moves, found a lower state at 7 of their 183 stable charges (4%).", "definitions": "Q is the mass-weighted distance along the straight line from the higher charge's minimum (x = 0) to the lower's (x = 1). A charge's relaxation energy is its energy at the other's structure above its own minimum. Its phonon energy is from the cell's curvature along Q about that minimum, and its Huang–Rhys factor counts the phonons in its relaxation. A barrier on the curves is the least classical energy at which the two states meet, with the carrier at its band's edge. Tunnelling or a crossing off the line can make a real activation energy far lower, and a repulsive centre's field adds to it. Marcus's is (released − λ)²/4λ, for the mean relaxation energy λ, where the two are within twofold. A capture is inverted if it releases more than the final charge's relaxation energy. Light's energies are vertical ones, between the level and that band's edge. They're given where they lie in the gap and both charges keep the carrier on the defect, and don't show that it glows. A width is at half height, for a Gaussian. It takes one vibration along the line for all those in the cell, and so is narrower than they would give wherever soft and stiff ones both take part. A cross-section is for direct capture by many phonons alone, into one final structure, and is the coefficient over √(3kT/m), with the density-of-states mass. It leaves out capture through excited or hydrogen-like states, other vibrations, Auger capture and light, so a real one can be far larger. The carrier is taken to be in its band, though many oxides trap holes by themselves. A host's atom between the sites, with an empty site beside it, has sometimes just swung aside by about 1 Å, with its bonds whole. A small v is a vacancy.", "notes_with_values_in_HSE06_unless_they_name_another_method": ["In this host HSE06 traps a hole with no defect, about 0.35 eV from its band's edge. So a defect binds one only by as much as its level is deeper than that."], "band_gap_eV": {"HSE06": 5.62, "DD-r²SCAN": 6.33, "HISS": 6.49, "r²SCAN": 4.47}, "level_above_valence_band_eV": {"HSE06": 3.26, "DD-r²SCAN": 3.53, "HISS": 3.62, "r²SCAN": 2.63}, "distance_between_the_minima_u½Å": {"HSE06": 1.84, "DD-r²SCAN": 1.83, "HISS": 1.84, "r²SCAN": 1.7}, "longest_move_of_an_atom_Å": {"HSE06": 0.14, "DD-r²SCAN": 0.14, "HISS": 0.14, "r²SCAN": 0.14}, "part_of_each_relaxation_energy_from_ions_beyond_the_cell_eV": 0.29, "states": [{"charge": 1, "net_spin_μB": 0, "structure_in_HSE06": "One W lies on a 7-fold site of Hf, with 7 O at 1.78 to 2.25 Å. One La lies on a 7-fold site of Hf, with 8 O at 2.21 to 2.94 Å. Those two atoms are 3.86 Å apart.", "relaxation_energy_eV": {"HSE06": 0.96, "DD-r²SCAN": 0.99, "HISS": 1.04, "r²SCAN": 0.86}, "phonon_energy_meV": {"HSE06": 42, "DD-r²SCAN": 43, "HISS": 44, "r²SCAN": 41}, "Huang_Rhys_factor": {"HSE06": 20.0, "DD-r²SCAN": 20.0, "HISS": 21.0, "r²SCAN": 17.0}}, {"charge": 0, "net_spin_μB": 1, "structure_in_HSE06": "One W lies on a 7-fold site of Hf, with 7 O at 1.87 to 2.29 Å. One La lies on a 7-fold site of Hf, with 8 O at 2.22 to 2.95 Å. Those two atoms are 3.81 Å apart.", "relaxation_energy_eV": {"HSE06": 0.97, "DD-r²SCAN": 1.0, "HISS": 1.06, "r²SCAN": 0.86}, "phonon_energy_meV": {"HSE06": 41, "DD-r²SCAN": 42, "HISS": 44, "r²SCAN": 41}, "Huang_Rhys_factor": {"HSE06": 20.0, "DD-r²SCAN": 20.0, "HISS": 21.0, "r²SCAN": 17.0}}], "electron_capture": {"reaction": "La_Hf–W_Hf(+1) + e⁻ → La_Hf–W_Hf(0)", "centre": "attractive", "energy_released_eV": {"HSE06": 2.36, "DD-r²SCAN": 2.8, "HISS": 2.87, "r²SCAN": 1.84}, "barrier_rests_on_an_extended_curve_in": "HSE06, DD-r²SCAN, HISS and r²SCAN", "Marcus's_barrier_eV": {"HSE06": 0.51, "DD-r²SCAN": 0.82, "HISS": 0.79, "r²SCAN": 0.28}, "emitted_light_eV": {"HSE06": 1.39, "DD-r²SCAN": 1.8, "HISS": 1.81, "r²SCAN": 0.98}, "its_width_at_0_K_eV": {"HSE06": 0.53, "DD-r²SCAN": 0.54, "HISS": 0.56, "r²SCAN": 0.5}, "absorbed_light_that_frees_the_carrier_eV": {"HSE06": 3.32, "DD-r²SCAN": 3.79, "HISS": 3.92, "r²SCAN": 2.7}, "doubts_on_the_cross_section": "With the coupling at La_Hf–W_Hf(+1) instead, HSE06 gives 1.6e-21 cm². An attractive centre often captures much faster through its hydrogen-like states.", "direct_multiphonon_cross_section_at_300_K_cm²": {"HSE06": 5.1e-20, "DD-r²SCAN": 1.2e-22, "HISS": 3e-22, "r²SCAN": 5.4e-18}, "its_range_among_the_hybrids_in_decades": 2.6, "in_HSE06": {"coupling_eV_per_u½Å": 0.0063, "coupling_taken_at": "La_Hf–W_Hf(0)", "Sommerfeld_factor_at_300_K": 9.2, "coefficient_at_300_K_cm³_per_s": 4.4e-13, "cross_section_cm²": {"150 K": 2.3e-20, "450 K": 1.8e-19}, "its_activation_energy_near_300_K_eV": 0.06}}, "hole_capture": {"reaction": "La_Hf–W_Hf(0) + h⁺ → La_Hf–W_Hf(+1)", "centre": "neutral", "energy_released_eV": {"HSE06": 3.26, "DD-r²SCAN": 3.53, "HISS": 3.62, "r²SCAN": 2.63}, "Marcus's_barrier_eV": {"HSE06": 1.37, "DD-r²SCAN": 1.62, "HISS": 1.57, "r²SCAN": 0.91}, "emitted_light_eV": {"HSE06": 2.3, "DD-r²SCAN": 2.55, "HISS": 2.58, "r²SCAN": 1.76}, "its_width_at_0_K_eV": {"HSE06": 0.52, "DD-r²SCAN": 0.53, "HISS": 0.55, "r²SCAN": 0.51}, "absorbed_light_that_frees_the_carrier_eV": {"HSE06": 4.22, "DD-r²SCAN": 4.53, "HISS": 4.68, "r²SCAN": 3.49}, "doubts_on_the_cross_section": "In HSE06 the capture releases over three times its relaxation energy, where one vibration gives far too little, and other routes usually take over.", "direct_multiphonon_cross_section_at_300_K_cm²": {"HSE06": "under 1e-24", "DD-r²SCAN": "under 1e-24", "HISS": "under 1e-24", "r²SCAN": 2.1e-23}, "in_HSE06": {"coupling_eV_per_u½Å": 0.01, "coupling_taken_at": "La_Hf–W_Hf(+1)", "Sommerfeld_factor_at_300_K": 1.0}}, "agreement_between_methods": {"the_level_lies": {"in the gap's upper half": "HSE06, DD-r²SCAN, HISS and r²SCAN"}, "the_lower_barrier_on_the_curves_is": {"the electron's": "HSE06, DD-r²SCAN, HISS and r²SCAN"}, "the_electron's_capture_is": {"inverted": "HSE06, DD-r²SCAN, HISS and r²SCAN"}, "the_hole's_capture_is": {"inverted": "HSE06, DD-r²SCAN, HISS and r²SCAN"}, "range_of_λ_among_the_hybrids_as_percent_of_its_mean": 9}, "atoms_in_HSE06": {"orbital_that_takes_the_carrier": "By Löwdin's projections at x = 0.5 and one k-point, which can make like atoms differ, it has 66% on W1 (mostly d) and 9% on O1 (mostly p), and 1% on the half of the atoms that is furthest from the defect.", "bonds_and_near_distances_that_change_most_Å_from_+1_to_0": ["Zr2–O1 2.357 → 2.194", "O3–Zr3 2.503 → 2.339", "O3–W1 1.945 → 2.069", "O1–W1 1.782 → 1.869", "O2–W1 1.928 → 2.001", "Zr1–O2 2.346 → 2.279"], "columns": "atom | place at x = 0, in Å from the defect's middle | move to x = 1, in Å | moments at x = 0 and 1, in μB | Bader charges likewise", "nearest_atoms": ["W1 | 1.40 1.33 -0.03 | 0.01 -0.04 0.00 | 0.00 0.75 | 3.22 2.87", "La1 | -1.40 -1.33 0.03 | 0.03 0.02 0.00 | 0.00 0.01 | 2.20 2.19", "O1 | 0.64 -0.10 -0.77 | -0.06 -0.04 -0.12 | 0.00 0.06 | -1.14 -1.25", "O2 | 2.28 2.56 -1.23 | 0.05 0.00 -0.04 | 0.00 0.02 | -1.27 -1.32", "O3 | 0.13 2.23 1.13 | -0.10 -0.01 0.07 | 0.00 0.03 | -1.29 -1.34", "O5 | 3.11 0.39 -0.64 | -0.01 -0.05 -0.04 | 0.00 0.02 | -1.31 -1.32", "O6 | 2.63 2.62 1.20 | -0.03 0.04 0.02 | 0.00 0.02 | -1.35 -1.36", "O7 | -2.27 0.48 -0.91 | -0.02 -0.01 -0.01 | 0.00 0.00 | -1.35 -1.35", "O8 | -0.22 2.27 -1.28 | -0.01 0.01 0.00 | 0.00 0.00 | -1.34 -1.35", "O9 | -2.79 -2.56 1.35 | 0.01 0.01 0.00 | 0.00 0.00 | -1.36 -1.37", "O10 | -0.66 -0.36 2.06 | -0.02 -0.02 0.03 | 0.00 0.00 | -1.34 -1.34", "O11 | -0.11 -2.81 -1.36 | -0.01 -0.02 0.00 | 0.00 0.00 | -1.39 -1.39", "O12 | -2.99 -2.54 -1.35 | 0.00 0.01 0.00 | 0.00 0.00 | -1.37 -1.37", "Zr1 | 3.69 1.25 -2.58 | -0.01 0.01 0.00 | 0.00 0.01 | 2.74 2.73", "Zr2 | 1.06 -1.46 -2.65 | -0.01 0.04 0.04 | 0.00 0.01 | 2.74 2.74", "Zr3 | -1.67 1.26 2.58 | 0.03 0.03 -0.02 | 0.00 0.01 | 2.73 2.73"]}, "curves_in_HSE06": {"columns": "x | Q in u½Å | the cell's energy in eV above its own minimum, of La_Hf–W_Hf(+1) | of La_Hf–W_Hf(0). Brackets mark a point that the curve leaves out, as one charge's electrons are changing their state there or before it, and a dash one that wasn't obtained.", "points": ["-1.82 | -3.34 | 2.619 | –", "-1.36 | -2.50 | 1.415 | –", "-0.91 | -1.67 | 0.612 | (2.413)", "-0.45 | -0.83 | 0.146 | 1.413", "0.00 | 0.00 | 0.000 | 0.681", "0.25 | 0.46 | 0.043 | 0.385", "0.50 | 0.92 | 0.170 | 0.171", "0.75 | 1.38 | 0.380 | 0.043", "1.45 | 2.67 | 1.394 | 0.141", "1.93 | 3.55 | 2.446 | 0.605", "2.41 | 4.43 | 3.803 | 1.410", "2.90 | 5.32 | 5.526 | 2.617"]}, "host_crystal": {"primitive_cell_Å": ["0.0000 5.0511 0.0000", "-0.0077 0.0000 5.0781", "5.2654 0.0000 -0.0080"], "supercell_matrix": [[-2, 1, -1], [1, -2, -1], [-1, -2, 1]], "nearest_image_Å": 12.5, "means_over_directions_in_r²SCAN": {"optical_permittivity": 4.88, "static_permittivity": 23.6, "mean_longitudinal_optical_phonon_meV": 83}, "masses_of_one_band_and_valley_in_HSE06": {"electron": {"density_of_states": 1.8, "harmonic_mean": 1.8}, "hole": {"density_of_states": 2.5, "harmonic_mean": 1.7}}}, "run_times": ["HSE06 relaxation and search for lower electronic states in our DFT code, 3 runs (144 atoms): 30 to 54 s each on one H100.", "HSE06 in our DFT code: both charges' relaxations, the points of both curves, and the searches for lower electronic states (144 atoms): 264 s on one H100.", "HSE06 relaxation of the perfect supercell, and band edges in the primitive cell, in our DFT code (144 atoms): 24 s on one H200.", "HSE06 electron–phonon couplings with the band edges in our DFT code (144 atoms): 157 s on one H100.", "DD-r²SCAN in our DFT code: both charges' relaxations, the points of both curves, and the searches for lower electronic states (144 atoms): 340 s on one H100.", "DD-r²SCAN relaxation of the perfect supercell, and band edges in the primitive cell, in our DFT code (144 atoms): 24 s on one H200.", "HISS in our DFT code: both charges' relaxations, the points of both curves, and the searches for lower electronic states (144 atoms): 403 s on one H100.", "HISS relaxation of the perfect supercell, and band edges in the primitive cell, in our DFT code (144 atoms): 34 s on one H200.", "r²SCAN in our DFT code: both charges' relaxations, the points of both curves, and the searches for lower electronic states (144 atoms): 831 s on 32 vCPUs (Intel Xeon 6975P-C).", "r²SCAN relaxation of the perfect supercell, and band edges in the primitive cell, in our DFT code (144 atoms): 17 s on 32 vCPUs (AMD EPYC)."]}